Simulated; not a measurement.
{"formula": "TiTa2Fe3", "space_group": "P4/mmm", "property": "magnetic moments under pressure", "method": {"name": "r²SCAN, from cells of slightly less and more volume with the shape and atoms relaxed, at 0 K", "program": "dft", "known_error": "In our tests of r²SCAN on three strongly magnetic metals, the net moment's fall with pressure was within 12% of the measured one in two of them, but three times too small in YFe₂, and in 29 crystals whose d ln m/d ln V was 1 or more, another meta-GGA found no magnetic order in half, and typically differed by a factor of two in the rest."}, "notes": ["The values leave out spin–orbit coupling.", "The remaining notes are on the crystal's structure and ground state.", "r²SCAN puts the magnetic metals Cr, Fe and Co too low in energy beside many of their compounds, so one that has been made can seem unstable, most of all where that element is among its competing phases.", "r²SCAN can give a metal moments that are too large, or that the real one lacks, and can choose the wrong order."], "values": {"log_moment_slope_with_log_volume": 3.36, "hydrostatic_bulk_modulus_GPa": 178}, "structure": {"cell": {"a": 3.037, "c": 9.103}, "sites": [["Ti", "1a", 0, 0, 0], ["Ta", "2g", 0, 0, 0.3299], ["Fe", "1d", 0.5, 0.5, 0.5], ["Fe", "2h", 0.5, 0.5, 0.1647]], "relaxed_in": "r²SCAN", "starting_structure": "a calculated one from the Alexandria database"}, "ground_state": {"method": "r²SCAN", "program": "dft", "energy_above_hull_meV_per_atom": 40, "magnetic_order": "ferrimagnetic"}, "notes_on_the_results": {"notes": ["With 2% less and more volume (steps of 0.02 in ln V), and the shape and atoms relaxed, in the same magnetic order, the pressure changes by +3.80 and −3.34 GPa, which is a bulk modulus of 178 GPa. Each 1% of volume changes a by 0.32% and c by 0.35%.", "The integral of the spin density's size, which is 1.15 μB per atom, changes by −6.33% when squeezed and by +7.12% when stretched, so d ln m/d ln V is 3.36. The net moment changes by −0.020 and +0.040 μB per formula unit."]}, "run_times": {"this_property": ["r²SCAN relaxation in a fixed cell, 5 runs (6 atoms, 1,014 k-points, spin-polarised): from 10 s (2 steps) to 15 s (3 steps) on 16 vCPUs (AMD EPYC), summing to 63 s."]}}